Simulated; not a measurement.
{"formula": "Au2ZrSn", "space_group": "P4/mmm", "property": "orbital make-up of the electronic states", "method": {"name": "r²SCAN, with Löwdin's projections of the states", "program": "our DFT code", "known_error": "In our tests on 61 crystals, our DFT code and VASP agreed within 0.05 eV on a centre and 1 point on a share nine times in ten, but another choice of orbitals often changes a share by 10 to 60% of itself, and typically moves a centre by 0.1 eV, or by 0.3 for an early metal's d and 0.7 for a metal's p."}, "notes": ["Our DFT code projects the states on free atoms' orbitals, made orthogonal by Löwdin's method, and our own script averages over energy, so counts and shares are approximate.", "A shell's centre is the mean energy of the middle 80% of its filled states, over all its element's atoms, and its marks are the means around their 10% and 90% points. Its count includes its share of the bonds, so a formally empty shell has one too.", "Energies are from the Fermi level, and states are counted down to −12 eV, or −17 for Zr 4d, Sn 5s and Sn 5p. A shell may have gaps between its marks, so its centre is a mean and needn't be a level. Weight in a distant band can pull a mark far out, and the centre too.", "Densities of states are of both spins, and are converged to about 5%, except beside narrow peaks and in dips. Those at the Fermi level are averaged over about 0.1 eV, so beside a steep edge they take in its tail.", "The rest of the states lies in shells that aren't named, such as most elements' outer s, or in no orbital, as between the atoms. Most metals' empty p shells aren't projected on, so their neighbours' counts and shares take in part of that weight.", "These states are calculated without spin–orbit coupling, which would split Au 5d and Sn 5p."], "structure": {"cell": {"a": 4.255, "c": 4.349}, "sites": [["Au", "2e", 0, 0.5, 0.5], ["Zr", "1a", 0, 0, 0], ["Sn", "1c", 0.5, 0.5, 0]], "relaxed_in": "r²SCAN", "starting_structure": "a calculated one from the Alexandria database"}, "values": {"filled_shells": {"Au 5d": {"electrons_per_atom": 9.6, "centre_eV": -4.79, "lower_mark_eV": -6.0, "upper_mark_eV": -3.0}, "Zr 4d": {"electrons_per_atom": 3.2, "centre_eV": -2.36, "lower_mark_eV": -6.3, "upper_mark_eV": -0.3}, "Sn 5s": {"electrons_per_atom": 1.5, "centre_eV": -7.69, "lower_mark_eV": -9.7, "upper_mark_eV": -2.4}, "Sn 5p": {"electrons_per_atom": 2.9, "centre_eV": -3.6, "lower_mark_eV": -6.6, "upper_mark_eV": -0.9}}, "states_at_the_fermi_level_per_eV_per_atom": 0.56, "mean_states_per_eV_per_atom_in_ranges_from_the_fermi_level": {"−1.5 to 0 eV": 0.59, "−0.3 to 0 eV": 0.48, "0 to 0.3 eV": 0.53, "0 to 1.5 eV": 0.41}, "shares_at_the_fermi_level_percent": {"Zr 4d": 60, "Au 5d": 15, "Sn 5p": 9, "Sn 5s": 2, "the rest": 15}, "states_at_the_fermi_level_per_eV_per_atom_of_its_element": {"Au 5d": 0.17, "Zr 4d": 1.33, "Sn 5s": 0.037, "Sn 5p": 0.19}}, "ground_state": {"method": "r²SCAN", "program": "our DFT code", "energy_above_hull_meV_per_atom": 92, "magnetic_order": "none"}, "notes_on_the_results": {"notes": ["Within 1.5 eV of the Fermi level the density of states, per eV and atom and averaged over about 0.1 eV, is highest (0.72) at the lower end of that range. Within 1.5 eV of the Fermi level it is lowest (0.34) at +1.30 eV."]}, "run_times": {"this_property": ["Our DFT code, r²SCAN single point with density of states (4 atoms, 8×8×8 k-mesh, 3,840-point k-mesh for the density of states): 25 s on 4 vCPUs (AMD EPYC)."]}}